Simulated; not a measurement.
{"formula": "Nd", "space_group": "Im-3m", "property": "magnetic ground state among collinear orders", "method": {"name": "r²SCAN", "program": "our DFT code", "known_error": "On metals with no moment on V to Ni or in an f shell in our tests, it told rightly whether a magnet has a net moment or is an antiferromagnet in 4 of 7, gave moments to 7 of 18 that have no magnetic order, and made weak magnets' moments several times too large. Its competing phases and elements may have used any of our builds. Put on one zero, their energies agreed within 0.13 meV per atom in nine of ten, but about one magnetic run in fifty ended in another state."}, "notes": ["The moments are spins alone, and a site's is that within a sphere whose radius is about 0.4 of its atom's shortest bond.", "The polarisation is averaged over about 0.1 eV.", "A real form can lie above another if it is made at high pressure or temperature. DFT can also misrank two forms, as r²SCAN puts rutile above anatase, and hcp Co above bcc.", "Nd is calculated as trivalent, with its 4f electrons held in the core, so their moment and levels are left out. Its PAW file is pslibrary's, regenerated with an added f projector that was set by agreement with VASP."], "caution": "Some of these results are doubtful; see the notes after them.", "structure": {"cell": {"a": 4.154}, "sites": [["Nd", "2a", 0, 0, 0]], "relaxed_in": "r²SCAN", "starting_structure": "a calculated one from the Materials Project"}, "values": {"magnetic_order_without_4f_moments": "ferromagnetic", "kind_of_order_is_decided_in_this_method": true, "net_moment_without_4f_moments_μB_per_formula_unit": 0.5, "magnetisation_without_4f_moments_T": 0.16, "site_moments_without_4f_moments_μB": {"Nd": 0.31}, "spin_polarisation_at_fermi_level_percent_without_4f_moments": 21, "list_of_orders": [{"order": "parallel spins", "energy_meV_per_magnetic_atom": 0}, {"order": "no moments", "energy_meV_per_magnetic_atom": 5.3}]}, "ground_state": {"method": "r²SCAN", "program": "our DFT code", "energy_above_hull_meV_per_atom": 112}, "notes_on_the_results": {"notes": ["By their coarse meshes of k-points, the list's energies can be several meV off.", "Its only moments lie outside the 4f shells of Nd. The real crystal's order would be set by the 4f moments, which are left out.", "In a separate calculation of its elastic constants at 0 K, a strain lowered the structure's energy, so it came out mechanically unstable. These values are for it undistorted.", "Another structure of this formula, a measured one (COD 9008526) in space group P6_3/mmc, lies 111 meV per atom below the crystal.", "DFT often gives a metal weak moments, outside its 4f shells, that the real one lacks, so this one's may not be real. In the real crystal, ordered 4f spins can induce such weak moments, and set their order.", "This is the lowest state found from four collinear starts. The list's distances and energies, per Nd, are from rougher runs with fewer k-points, on the structure relaxed from parallel spins. With the two compared states relaxed and with the full k-points, the best other state lies 10.3 meV per Nd higher."]}}